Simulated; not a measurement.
{"formula": "Pd6Sn2As", "space_group": "P-62m", "property": "relaxed structure and formation energy", "method": {"name": "r²SCAN", "program": "dft", "known_error": "On alloys and other crystals with few anions or none in our tests, it missed measured formation enthalpies by 0.05 eV per atom and volumes by 1.5% on average. Its competing phases and elements may have used any of our builds. Put on one zero, their energies agreed within 0.13 meV per atom in nine of ten, but about one magnetic run in fifty ended in another state."}, "notes": ["A learned potential took the relaxation's first steps, and DFT finished it. No distortion of lower symmetry was looked for, except any that an order of spins or orbitals brings, so the crystal may be unstable against one.", "The values with spin–orbit coupling rest on a further run, with no atom moved. All the others leave it out.", "The hull is built from a list of measured and predicted phases of these elements, in the same method. Most of those were relaxed by a learned potential and then loosely by DFT, which in a few left the potential's cell as it was.", "In our tests the cohesive energies of 22 transition metals missed by 0.4 eV per atom on average, and a compound carries its elements' errors in proportion.", "The states at the Fermi level are averaged over about 0.1 eV.", "A label such as Pd1 counts that element's sites, in the structure's order.", "Our list of phases has no other structure of this formula, so none was compared.", "r²SCAN puts grey tin, the reference for Sn, about 0.1 eV per atom too far below white tin, the metal (against the real difference in Mehl et al., arXiv:2010.07168). So a metal's formation energy can be about 0.1 eV too high for each Sn atom, as our fit to measured intermetallics also finds, with a wide scatter. That changes its energy above the hull only where elemental Sn is a competing phase."], "values": {"formation_energy_eV_per_atom": -0.497, "energy_above_hull_meV_per_atom": 0, "cohesive_energy_eV_per_atom": 4.27, "band_gap_eV": 0.0, "states_at_fermi_level_per_eV_per_atom": 0.2, "unenhanced_sommerfeld_coefficient_mJ_per_K2_per_mol_of_atoms": 0.47, "density_g_per_cm3": 10.61, "volume_Å3_per_atom": 16.54, "magnetic_order": "none", "formation_energy_with_spin_orbit_eV_per_atom": -0.492, "band_gap_with_spin_orbit_eV": 0.0, "states_at_fermi_level_with_spin_orbit_per_eV_per_atom": 0.2, "dimensions_of_bonding": 3, "is_polar": false, "nearest_neighbours_Å": {"Pd–As": 2.52, "Pd–Sn": 2.65}, "neighbours": {"Pd1": "2 As at 2.52 Å, 2 Sn at 2.65 Å and 6 Pd (4 at 2.95 and 2 at 3.04 Å)", "Pd2": "1 As at 2.71 Å, 4 Sn at 2.79 Å and 6 Pd (4 at 2.95 and 2 at 3.04 Å)", "Sn": "9 Pd (3 at 2.65 and 6 at 2.79 Å)", "As": "9 Pd (6 at 2.52 and 3 at 2.71 Å) [AsPd₉ tricapped trigonal prism]"}, "shortest_distances_of_other_pairs_Å": {"Sn–Sn": 3.45}, "lowest_mixture_of_other_formulas": [{"formula": "Pd2Sn", "space_group": "Pnma", "share_of_atoms": 0.467, "formation_energy_eV_per_atom": -0.528, "structure_is_from": "the Materials Project"}, {"formula": "Pd5SnAs", "space_group": "P4/mmm", "share_of_atoms": 0.467, "formation_energy_eV_per_atom": -0.48, "structure_is_by_analogy": true}, {"formula": "PdAs2", "space_group": "Pa-3", "share_of_atoms": 0.067, "formation_energy_eV_per_atom": -0.345, "structure_is_from": "the Materials Project"}], "energy_above_that_mixture_meV_per_atom": -4}, "structure": {"cell": {"a": 7.058, "c": 3.45}, "sites": [["Pd", "3f", 0.2602, 0, 0], ["Pd", "3g", 0.6155, 0, 0.5], ["Sn", "2c", "1/3", "2/3", 0], ["As", "1b", 0, 0, 0.5]], "relaxed_in": "r²SCAN", "before_relaxation": {"source": "a calculated one from the Alexandria database", "space_group": "P-62m", "cell": {"a": 7.25, "c": 3.336}, "sites": [["Pd", "3f", 0.2676, 0, 0], ["Pd", "3g", 0.6206, 0, 0.5], ["Sn", "2c", "1/3", "2/3", 0], ["As", "1b", 0, 0, 0.5]]}}, "notes_on_the_results": {"notes": ["The formation energy is relative to fcc Pd (ferromagnetic in r²SCAN, unlike the real metal; the moments lower that metal by about 10 meV per Pd atom), grey Sn and black As (not its usual form).", "The relaxed crystal is itself among the listed phases, one from Alexandria.", "No lower state came from starting with parallel spins."]}, "run_times": {"relaxation_and_ground_state": ["The learned potential PET-MAD, first guess at the structure, which DFT may not use (9 atoms): 9 s on 4 vCPUs (AMD EPYC).", "r²SCAN single point, 5 runs (9 atoms): from 11 s (112 k-points, spin-polarised) to 21 s (686 k-points) on 4 vCPUs (AMD EPYC), summing to 78 s.", "r²SCAN relaxation (9 atoms, 297 k-points, 5 steps): 25 s on 4 vCPUs (AMD EPYC).", "r²SCAN single point with band energies (9 atoms, 432 k-points, bands at 158 k-points): 12 s on 16 vCPUs (AMD EPYC).", "r²SCAN single point with density of states (9 atoms, 144 k-points, 1,152-point k-mesh for the density of states): 25 s on 4 vCPUs (AMD EPYC).", "r²SCAN+SOC single point with density of states (9 atoms, 144 k-points, 1,152-point k-mesh for the density of states): 26 s on 16 vCPUs (AMD EPYC).", "Together these used 19 vCPU-minutes."]}}